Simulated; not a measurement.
{"fragment": "cyclo[CCCH2CH2CHCHCHCH2]", "formula": "C8H9", "face": "IrAl(110)", "about": "Part of a network of reactions for the thermal atomic layer deposition of IrAl on itself. The slab was cut from the crystal at rev-vdW-DF2's lattice (a = 3.006 Å), and is 6.5 Å thick, with its lowest 50% of atoms held and Al and Ir outermost. In rev-vdW-DF2 it had the lowest surface energy, by only 1 to 3%, of 8 endings of 5 low-index faces that aren't polar, each in its smallest cell, at chemical potentials midway between those of the film's equilibria with its two neighbouring solids. In rev-vdW-DF2's tests of this slab with Cl, CO and an adatom, a finer k-mesh than the energies' moved an energy of adsorption by up to 0.04 eV (2.2%), a wider cell (where the site was the same) by 0.02 eV (1.0%), and more held layers by 0.08 eV (4.1%), where the percentages are of those energies' mean size.", "method": "Plane-wave PAW DFT. rev-vdW-DF2 made the structures and vibrations, from starts that learned potentials proposed, and r²SCAN+rVV10, optB88-vdW and RPBE are single points on those structures. optB88-vdW is close kin to rev-vdW-DF2, so their agreement shows little, and RPBE has no dispersion, so it binds large fragments too weakly. A star marks what is adsorbed. Each fragment is alone in its cell on a clean face, where a film that grows is crowded and rough. Energies are electronic, with no zero-point energy unless they say so. The slab is Al32Ir32, with its lowest 32 atoms held, in a cell of 1.02 nm² by 22.5 Å, with a dipole correction. Its k-mesh is 2×2 shifted for structures and 3×3 for energies, which are extrapolated from a Gaussian smearing of 0.2 eV. Each energy had a search for lower electronic states. rev-vdW-DF2's also tested for a magnet, and the other methods have spin only where it found one. Free molecules and solids were relaxed in rev-vdW-DF2 too, in cells and meshes of their own, and each method has one cutoff for them and the slab. Atoms count as bonded within 1.22 times the sum of their covalent radii plus 0.1 Å, and hollows of different stacking aren't told apart. Wavenumbers are with the slab held still, so by the reduced mass the stretch of a bond to one of its atoms is too low, by up to about half where that atom is much the lighter.", "search": "The learned potential PET-MAD relaxed 112 starts, which were made by docking it at random sites. It then tried 96 changes to the lowest. Another learned potential relaxed 144 more starts. DFT relaxed 2 of the proposed structures.", "known_errors": ["Against 9 binding energies of H, O and small molecules on Ru, Rh and Ir, derived from measurements, the mean absolute error was 0.33 eV (29% of the mean size) in rev-vdW-DF2, 0.49 (43%) in r²SCAN+rVV10, 0.33 (29%) in optB88-vdW and 0.29 (25%) in RPBE. In rev-vdW-DF2, all of them were too strong. RPBE's error is mostly that of NH₃ and two alkanes, which it binds too weakly or not at all. In rev-vdW-DF2, 7 differences between them of over 0.2 eV (0.61 on average) were 25% off, and 100% had the right sign. So rev-vdW-DF2 missed our pass mark (0.2 eV and 25%, with differences under 50% off and 85% right in sign). Trends between faces are barely tested. No measured case had a halogen, a precursor or a large ligand, or was on Mo or a compound.", "A random 75 early fragments were searched again, about three times as hard and from another seed. In rev-vdW-DF2 that found a state over 0.1 eV lower (3% of a mean formation energy) in 6 of them, by at most 0.8 eV. The larger ones among them had had about 50 to 65 starts on PET-MAD, where later ones have 112."], "first_starts_that_became_something_else_on_PET-MAD": {"[C]1[CH2][CH2][CH]2[CH][CH][CH2][C]12*": 2, "[C]1[CH2][CH2][CH][CH][CH]2[CH2][C]12*": 1, "cyclo[CCCH2CH2CHCCHCH2]* + H*": 1, "[C]1[C][CH2][CH]2[CH][CH]2[CH2][CH2]1*": 1}, "formation_energy_eV": {"reaction": "8 CH4(g) → cyclo[CCCH2CH2CHCHCHCH2]* + 11.5 H2(g)", "rev-vdW-DF2": 7.28, "r²SCAN+rVV10": 8.1, "optB88-vdW": 7.45, "RPBE": 10.11, "range": "2.83 eV, 34% of their mean size (0.82 eV without RPBE)", "signs": "agree"}, "in_rev-vdW-DF2": {"bonded": "C to 1 Al and 1 Ir (×2); C to 1 Ir (×3)", "bonds_to_the_slab_Å": {"C1–Ir(s)": [2.13], "C1–Al(s)": [2.14], "C2–Ir(s)": [2.11], "C2–Al(s)": [2.2], "C9–Ir(s)": [2.21], "C11–Ir(s)": [2.26], "C13–Ir(s)": [2.27]}, "own_bonds_Å": {"C1–C2": 1.38, "C2–C3": 1.51, "C3–C6": 1.55, "C6–C9": 1.54, "C9–C11": 1.5, "C11–C13": 1.44, "C1–C15": 1.52, "C13–C15": 1.54}, "bader_charge_e": -0.97, "bader_charges_e": {"C1": -0.44, "C2": -0.37, "C3": 0.03, "C6": 0.05, "C9": -0.1, "C11": -0.1, "C13": -0.13, "C15": 0.03}, "work_function_eV": {"clean": 5.22, "with_it": 4.22}, "d_band_centre_of_the_bonded_atoms_when_clean_eV": -1.69, "largest_move_of_a_slab_atom_Å": 0.24, "wavenumbers_cm-1": "128 135 174 181 256 300 304 330 376 387 405 530 548 584 669 679 758 796 822 846 857 921 942 990 1003 1017 1033 1103 1144 1161 1210 1220 1241 1281 1304 1327 1348 1390 1414 1423 1435 1459 2888 2895 2908 2915 2945 2953 2959 2986 3024", "poses_and_their_eV_above_it_on_the_structures_mesh": [["C to 1 Al and 1 Ir (×2); C to 1 Ir (×3)", 0.0], ["C to 2 Al and 1 Ir (×2); C to 1 Ir (×2); C to 1 Al and 1 Ir", 0.29]], "structure_Å": "C1 0.00 0.00 1.48; C2 0.87 1.07 1.50; C3 0.91 2.13 2.58; H4 1.38 1.69 3.48; H5 1.62 2.91 2.26; C6 -0.41 2.82 3.01; H7 -0.83 2.29 3.89; H8 -0.12 3.82 3.37; C9 -1.58 3.03 2.02; H10 -2.09 3.94 2.38; C11 -2.64 1.96 2.00; H12 -3.61 2.30 2.37; C13 -2.46 0.54 2.05; H14 -3.34 0.00 2.43; C15 -1.16 -0.18 2.44; H16 -1.37 -1.26 2.54; H17 -0.87 0.16 3.45; Al(s) -0.48 1.20 -0.23; Ir(s) 0.44 -1.29 -0.17; Ir(s) 2.15 1.06 -0.17; Ir(s) -1.36 3.57 -0.11; Ir(s) -3.06 1.13 -0.06"}, "run_times": ["a search for a fragment's poses with the learned potential PET-MAD (81 atoms): 465 s on 16 vCPUs (Intel Xeon).", "relaxations with a learned potential, and not DFT (81 atoms): 18 s on one shared H100.", "rev-vdW-DF2 relaxation of a slab, 3 runs (64 to 81 atoms): 18 to 190 s each on 16 vCPUs (AMD EPYC, Intel Xeon).", "rev-vdW-DF2 single point on a slab, with a search for lower electronic states, 3 runs (64 to 81 atoms): 18 to 249 s each on 16 vCPUs (AMD EPYC, Intel Xeon).", "r²SCAN+rVV10 single point on a slab, with a search for lower electronic states, 2 runs (64 to 81 atoms): 67 to 99 s each on 16 vCPUs (AMD EPYC).", "optB88-vdW single point on a slab, with a search for lower electronic states, 2 runs (64 to 81 atoms): 24 to 29 s each on 16 vCPUs (AMD EPYC).", "RPBE single point on a slab, with a search for lower electronic states, 2 runs (64 to 81 atoms): 18 to 71 s each on 16 vCPUs (AMD EPYC, Intel Xeon).", "rev-vdW-DF2 force constants of an adsorbate by finite differences in the DFT code, 3 runs (81 atoms): 390 to 497 s each on 16 vCPUs (Intel Xeon)."]}